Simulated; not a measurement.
{"material": "amorphous Si₆₀Al₂₉Zn₁₁ oxide", "family": "silicate glasses and oxynitrides", "design": {"base": "Si", "second": "Al", "second_percent": 29, "third": "Zn", "third_percent": 11, "fourth": null, "fourth_percent": 0, "nitrogen": 0}, "nominal_atomic_percent": {"Al": 10.56, "O": 63.57, "Si": 21.86, "Zn": 4.01}, "method": "One cell of this glass, which learned potentials quenched from the melt and DFT then relaxed. One cell's values scatter about the glass's. Springs kept the hot anions from pairing. So fast a quench leaves more disorder than a real glass has, and the composition may really crystallise or unmix. VASP then calculated the cells in r²SCAN+rVV10 at one k-point, without spin. A cell counts as relaxed if no force is over 0.15 eV/Å. A learned potential proposes how the ions follow a strain or a field, and directions in which it slides are pinned. That can leave one cell's modulus a fifth too high. The moduli are Voigt's averages, an upper bound. Neighbours are counted within 1.32 times the cation's usual distance to its three nearest anions, and their means are over the cations. The mean bond length averages each kind of bond's median. The formation energy is from the elements' crystals and molecules, whose runs had their own cutoff and k-meshes, with no correction. The electrons' responses are plain r²SCAN's. The spectrum is of independent electrons on a finer mesh, with the empty bands raised by HSE06's shift. Tauc's line is fitted where α is 30,000 to 200,000 per cm, and no gap is given where it ends well below the cells' lowest transitions. The index is at 633 nm, from ε∞ in a finite field, with that spectrum's dispersion.", "check_against_measurements": {"summary": "Against measurements on dense films and bulk glasses of oxides and oxynitrides, this method's mean error, and its root-mean-square error in a change, were: density 1% low and 5% (45 cases); Young's modulus 18% low and 21% (29 cases); index 1% high and 3% (34 cases); dielectric constant κ 3% low and 37% (76 cases); Tauc gap 13% low and 23% (31 cases, and 1 with no value). Over amorphous materials of all sorts, they were 1% high and 2% for 50 bond lengths, and 1% high and 13% for 53 coordination numbers. No formation energy or thermal conductivity was compared.", "properties": {"density": {"bar": "met", "least_change_taken_as_resolved": "12%"}, "Young's modulus": {"bar": "missed, with an error in a change of 21% (23% among films), against a bar of 11% and 64% for predicting no change", "least_change_taken_as_resolved": "26%"}, "refractive index": {"bar": "missed, with an error in a change of 4.1% among films, against a bar of 3.5% and 19% for predicting no change", "least_change_taken_as_resolved": "7%"}, "dielectric constant κ": {"bar": "missed, with an error in a change of 37% (45% among films), against a bar of 15% and 90% for predicting no change", "least_change_taken_as_resolved": "57%"}, "Tauc gap": {"bar": "missed, with an error in a change of 23%, against a bar of 9% and 39% for predicting no change", "least_change_taken_as_resolved": "26%"}, "mean bond length": {"bar": "missed, with an error in a change of 2.7% among films, against a bar of 2% and 22% for predicting no change", "least_change_taken_as_resolved": "4%"}, "mean coordination number": {"bar": "missed, with an error in a change of 13% (15% among films), against a bar of 10% and 69% for predicting no change", "least_change_taken_as_resolved": "17%"}}}, "atoms_in_the_cell": {"Al": 10, "O": 61, "Si": 21, "Zn": 4}, "density_g_per_cm3": 2.898, "youngs_modulus_gpa": 78.727, "mean_coordination": 4.114, "mean_bond_length_angstrom": 1.722, "formation_energy_ev_per_atom": -2.861, "static_dielectric_constant": 6.418, "refractive_index": 1.595, "tauc_gap_ev": 5.379, "bulk_modulus_gpa": 54.619, "shear_modulus_gpa": 31.246, "electronic_dielectric_constant": 2.511, "hse06_gap_between_levels_at_gamma_ev": 5.28, "failures": [], "structure_from_the_learned_potential": {"cubic_cell_side_angstrom": 10.699, "positions_angstrom": {"Al": [[5.507, 7.153, 2.941], [2.158, 2.305, 5.541], [6.563, 0.468, 9.508], [1.474, 0.15, 7.18], [7.515, 5.839, 1.076], [3.937, 4.03, 9.167], [0.832, 7.664, 6.587], [4.426, 6.697, 7.993], [2.249, 2.997, 0.996], [3.657, 1.322, 9.275]], "O": [[5.285, 3.856, 10.345], [8.743, 8.852, 8.928], [3.409, 1.967, 1.745], [7.777, 4.326, 0.334], [2.707, 4.761, 1.413], [3.394, 9.022, 4.654], [10.651, 0.664, 8.496], [4.26, 2.425, 8.006], [8.843, 6.069, 2.204], [6.907, 0.055, 7.856], [2.824, 0.676, 5.996], [7.206, 4.133, 8.476], [10.401, 8.702, 3.071], [7.201, 8.419, 6.826], [4.658, 4.721, 7.613], [1.795, 8.082, 9.699], [5.679, 0.598, 1.825], [7.324, 1.662, 4.027], [1.703, 7.084, 5.231], [7.116, 4.393, 4.008], [9.986, 3.345, 8.46], [7.007, 5.579, 6.254], [10.113, 1.109, 3.606], [4.041, 6.722, 3.732], [4.699, 9.979, 6.696], [7.613, 7.283, 0.145], [7.654, 9.957, 2.766], [7.272, 9.876, 0.158], [8.752, 10.294, 5.068], [4.059, 7.027, 6.346], [3.14, 5.753, 9.188], [2.786, 2.806, 9.985], [5.286, 2.922, 3.088], [0.817, 6.373, 7.999], [1.79, 9.0, 7.339], [0.605, 5.449, 2.745], [1.284, 2.135, 7.093], [6.336, 10.136, 5.077], [5.918, 5.846, 1.841], [1.327, 2.688, 4.109], [2.502, 10.684, 8.855], [8.549, 6.387, 8.058], [9.646, 3.585, 3.185], [4.918, 0.434, 9.932], [4.121, 8.318, 8.703], [0.889, 5.726, 10.615], [1.522, 7.541, 1.58], [9.802, 8.68, 0.544], [1.06, 10.161, 1.088], [9.849, 8.063, 6.58], [9.576, 1.798, 6.249], [4.288, 0.695, 4.038], [0.676, 2.512, 1.524], [7.269, 1.968, 9.955], [0.504, 10.524, 5.769], [9.232, 5.757, 4.656], [7.053, 7.106, 4.015], [3.391, 3.473, 5.662], [6.046, 6.57, 8.606], [5.585, 8.613, 1.997], [5.889, 2.921, 5.827]], "Si": [[6.431, 9.893, 1.647], [3.281, 7.401, 5.001], [7.057, 5.614, 7.877], [9.999, 0.615, 5.159], [6.323, 9.811, 6.714], [7.509, 0.066, 4.186], [1.479, 5.925, 1.484], [6.915, 3.511, 9.974], [0.389, 8.789, 1.631], [9.777, 5.18, 3.18], [0.136, 2.462, 3.056], [1.676, 6.483, 9.404], [8.599, 8.016, 7.549], [8.395, 8.589, 10.482], [6.422, 2.977, 4.299], [4.586, 3.38, 6.69], [10.42, 2.081, 7.628], [4.585, 1.457, 2.654], [2.725, 9.013, 8.712], [7.582, 5.739, 4.781], [3.917, 10.382, 5.292]], "Zn": [[4.738, 4.407, 1.593], [10.039, 5.128, 8.223], [8.745, 7.999, 3.377], [0.433, 0.153, 10.232]]}}, "structure_relaxed_by_dft": {"cubic_cell_side_angstrom": 10.632, "positions_angstrom": {"Al": [[5.473, 7.116, 2.902], [2.137, 2.293, 5.498], [6.523, 0.464, 9.433], [1.45, 0.142, 7.135], [7.508, 5.821, 1.071], [3.911, 4.008, 9.121], [0.828, 7.596, 6.542], [4.4, 6.646, 7.971], [2.207, 2.985, 0.977], [3.626, 1.314, 9.224]], "O": [[5.268, 3.818, 10.287], [8.725, 8.815, 8.852], [3.351, 1.938, 1.713], [7.783, 4.328, 0.298], [2.708, 4.727, 1.404], [3.358, 8.947, 4.6], [10.579, 0.622, 8.436], [4.236, 2.405, 7.956], [8.816, 6.057, 2.217], [6.869, 0.075, 7.778], [2.8, 0.675, 5.971], [7.16, 4.074, 8.396], [10.375, 8.675, 3.069], [7.131, 8.345, 6.788], [4.625, 4.707, 7.572], [1.753, 8.044, 9.654], [5.648, 0.611, 1.808], [7.277, 1.646, 3.98], [1.688, 6.988, 5.191], [7.065, 4.383, 3.973], [9.896, 3.293, 8.444], [6.928, 5.569, 6.222], [10.015, 1.072, 3.55], [4.024, 6.639, 3.704], [4.641, 9.889, 6.668], [7.65, 7.274, 0.172], [7.595, 9.865, 2.721], [7.242, 9.838, 0.126], [8.672, 10.179, 5.022], [4.036, 6.996, 6.326], [3.113, 5.713, 9.162], [2.752, 2.797, 9.909], [5.235, 2.914, 3.053], [0.806, 6.323, 7.957], [1.789, 8.929, 7.291], [0.635, 5.415, 2.776], [1.245, 2.127, 7.036], [6.252, 10.062, 5.023], [5.909, 5.82, 1.809], [1.314, 2.643, 4.054], [2.469, 10.622, 8.812], [8.497, 6.343, 8.017], [9.57, 3.566, 3.185], [4.882, 0.409, 9.875], [4.104, 8.256, 8.701], [0.855, 5.699, 10.586], [1.571, 7.511, 1.594], [9.819, 8.749, 0.516], [1.175, 10.137, 1.109], [9.784, 8.002, 6.507], [9.479, 1.761, 6.195], [4.234, 0.7, 4.008], [0.627, 2.501, 1.476], [7.248, 1.937, 9.92], [0.504, 10.433, 5.71], [9.179, 5.727, 4.672], [7.002, 7.092, 3.986], [3.352, 3.479, 5.62], [6.01, 6.511, 8.618], [5.509, 8.56, 1.935], [5.849, 2.894, 5.784]], "Si": [[6.373, 9.831, 1.593], [3.259, 7.326, 4.967], [7.005, 5.572, 7.841], [9.918, 0.576, 5.106], [6.264, 9.737, 6.666], [7.44, 0.05, 4.135], [1.494, 5.896, 1.508], [6.896, 3.483, 9.913], [0.463, 8.783, 1.647], [9.734, 5.16, 3.199], [0.109, 2.429, 3.015], [1.649, 6.443, 9.369], [8.547, 7.962, 7.491], [8.4, 8.588, 10.415], [6.38, 2.963, 4.256], [4.551, 3.367, 6.644], [10.319, 2.044, 7.582], [4.531, 1.449, 2.623], [2.71, 8.957, 8.676], [7.525, 5.726, 4.758], [3.877, 10.305, 5.252]], "Zn": [[4.719, 4.385, 1.584], [9.963, 5.075, 8.206], [8.704, 8.0, 3.375], [0.461, 0.141, 10.183]]}}, "run_times": ["melt and quench on the learned potential PET-MAD-S 1.6 (with VASP's single points, to correct its pressure), 6 runs (96 to 104 atoms): 3,369 to 7,773 s each on 4 vCPUs (AMD EPYC, Intel Xeon).", "r²SCAN+rVV10 relaxation in VASP, 6 runs (96 to 104 atoms): 525 to 1,371 s each on 16 vCPUs (AMD EPYC, Intel Xeon).", "r²SCAN response to a field in VASP, 4 runs (96 to 104 atoms): 1,033 to 1,307 s each on 16 vCPUs (AMD EPYC).", "r²SCAN response to a field in VASP (again, by damped steps, as the Born charges had missed their sum rule), 3 runs (96 to 104 atoms): 1,748 to 2,086 s each on 16 vCPUs (AMD EPYC).", "r²SCAN+rVV10 force constants in VASP, 4 runs (96 to 104 atoms): 772 to 1,143 s each on 16 vCPUs (AMD EPYC).", "r²SCAN+rVV10 elastic constants in VASP, 6 runs (96 to 104 atoms): 1,312 to 1,865 s each on 16 vCPUs (AMD EPYC, Intel Xeon).", "HSE06 levels in VASP, 4 runs (96 to 104 atoms): 100 to 206 s each on 16 vCPUs (AMD EPYC, Intel Xeon).", "r²SCAN optical spectrum in VASP, 4 runs (96 to 104 atoms): 429 to 729 s each on 16 vCPUs (AMD EPYC)."]}